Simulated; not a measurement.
{"formula": "Sr8InBi5", "space_group": "I-4", "property": "magnetic ground state among collinear orders", "method": {"name": "r²SCAN+rVV10", "program": "dft", "known_error": "On metals with no moment on V to Ni or in an f shell in our tests, it told rightly whether a magnet has a net moment or is an antiferromagnet in 4 of 7, gave moments to 7 of 18 that have no magnetic order, and made weak magnets' moments several times too large. Its competing phases and elements may have used any of our builds. Put on one zero, their energies agreed within 0.13 meV per atom in nine of ten, but about one magnetic run in fifty ended in another state."}, "notes": ["The moments are spins alone, and a site's is that within a sphere whose radius is about 0.4 of its atom's shortest bond.", "A label such as Sr2 counts that element's sites, in the structure's order.", "The values with spin–orbit coupling rest on a further run, with no atom moved and the spins started along c. All the others leave it out.", "The polarisation is averaged over about 0.1 eV.", "r²SCAN+rVV10 can give a metal moments that are too large, or that the real one lacks, and can choose the wrong order."], "caution": "Some of these results are doubtful; see the notes after them.", "structure": {"cell": {"a": 10.161, "c": 10.093}, "sites": [["Sr", "8g", 0.0749, 0.1838, 0.3131], ["Sr", "8g", 0.0739, 0.3327, 0.9499], ["In", "2a", 0, 0, 0], ["Bi", "2c", 0, 0.5, 0.25], ["Bi", "8g", 0.131, 0.2505, 0.6324]], "relaxed_in": "r²SCAN+rVV10", "starting_structure": "a calculated one from the Alexandria database"}, "values": {"magnetic_order": "ferromagnetic", "kind_of_order_is_decided_in_this_method": true, "net_moment_μB_per_formula_unit": 2.0, "magnetisation_T": 0.045, "site_moments_μB": {"Sr2": 0.04, "In": 0.62}, "spin_polarisation_at_fermi_level_percent": 100, "whole_band_gap_of_the_insulating_spin_eV": 0.6, "with_spin_orbit": {"sizes_of_spin_moments_μB": {"In": 0.62}, "net_spin_moment_μB_per_formula_unit": 2.09}, "without_it_on_the_same_k_points": {"sizes_of_spin_moments_μB": {"In": 0.62}, "net_spin_moment_μB_per_formula_unit": 2.0}, "list_of_orders": [{"order": "parallel spins", "energy_meV_per_magnetic_atom": 0}, {"order": "spins opposed in half of the In–In pairs at 8.78 Å", "energy_meV_per_magnetic_atom": 14.7}, {"order": "spins opposed in 3/4 of the In–In pairs at 8.78 Å", "energy_meV_per_magnetic_atom": 15.4}, {"order": "spins opposed in all of the In–In pairs at 8.78 Å", "energy_meV_per_magnetic_atom": 23}]}, "ground_state": {"method": "r²SCAN+rVV10", "program": "dft", "energy_above_hull_meV_per_atom": 70}, "notes_on_the_results": {"notes": ["By their coarse meshes of k-points, the list's energies can be several meV off.", "This is the lowest state found from five collinear starts. The list's distances and energies, per In, are from rougher runs with fewer k-points, on the structure relaxed from parallel spins. With the two compared states relaxed and with the full k-points, the best other state of short period lies 9.4 meV per In higher. An order that turns over less often, as with two layers up and two down, or unevenly, as with one spin in four, lies closer to parallel spins, at +5.0 meV per In with the full k-points, but isn't counted as the best other state. The list leaves out the state without moments, which lies at +199.", "It is a half-metal, with its gap in the minority spin."]}}